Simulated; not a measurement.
{"formula": "MoNi7", "space_group": "P-6m2", "property": "magnetic moments under pressure", "method": {"name": "r²SCAN, from cells of slightly less and more volume with the shape and atoms relaxed, at 0 K", "program": "dft", "known_error": "In our tests of r²SCAN on three strongly magnetic metals, the net moment's fall with pressure was within 12% of the measured one in two of them, but three times too small in YFe₂, and in 29 crystals whose d ln m/d ln V was 1 or more, another meta-GGA found no magnetic order in half, and typically differed by a factor of two in the rest."}, "notes": ["The remaining notes are on the crystal's structure and ground state.", "r²SCAN can give a metal moments that are too large, or that the real one lacks, and can choose the wrong order."], "values": {"log_moment_slope_with_log_volume": 6.33, "hydrostatic_bulk_modulus_GPa": 234}, "structure": {"cell": {"a": 5.003, "c": 4.069}, "sites": [["Mo", "1a", 0, 0, 0], ["Ni", "1d", "1/3", "2/3", 0.5], ["Ni", "3j", 0.4992, 0.5008, 0], ["Ni", "3k", 0.8306, 0.1694, 0.5]], "relaxed_in": "r²SCAN", "starting_structure": "a calculated one from the Alexandria database"}, "ground_state": {"method": "r²SCAN", "program": "dft", "energy_above_hull_meV_per_atom": 86, "magnetic_order": "antiferromagnetic"}, "notes_on_the_results": {"notes": ["With 2% less and more volume (steps of 0.02 in ln V), and the shape and atoms relaxed, in the same magnetic order, the pressure changes by +4.92 and −4.46 GPa, which is a bulk modulus of 234 GPa. Each 1% of volume changes a by 0.33% and c by 0.34%.", "The integral of the spin density's size, which is 0.19 μB per atom, changes by −12.42% when squeezed and by +12.91% when stretched, so d ln m/d ln V is 6.33."]}, "run_times": {"this_property": ["r²SCAN relaxation in a fixed cell, 8 runs (16 atoms, 504 k-points, spin-polarised): from 87 s (2 steps) to 3.1 min (3 steps) on 16 vCPUs (Intel Xeon), summing to 16 min."]}}